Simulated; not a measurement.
{"formula": "Zr2RhAu", "space_group": "P4/mmm", "property": "relaxed structure and formation energy", "method": {"name": "r²SCAN", "program": "our DFT code", "known_error": "On alloys and other crystals with few anions or none in our tests, it missed measured formation enthalpies by 0.05 eV per atom and volumes by 1.5% on average. Its competing phases and elements may have used any of our builds. Put on one zero, their energies agreed within 0.13 meV per atom in nine of ten, but about one magnetic run in fifty ended in another state."}, "notes": ["The values with spin–orbit coupling rest on a further run, with no atom moved and the spins started along c. All the others leave it out. In our tests on six compounds, our DFT code and VASP differed by 0.01 eV per atom on average in the coupling's effect on the formation energy.", "The hull is built from a list of measured and predicted phases of these elements, in the same method. Most of those were relaxed by a learned potential and then loosely by DFT, which in a few left the potential's cell as it was.", "In our tests the cohesive energies of 22 transition metals missed by 0.4 eV per atom on average, and a compound carries its elements' errors in proportion.", "The states at the Fermi level are averaged over about 0.1 eV.", "The formation energy is relative to ω-Zr (lower in r²SCAN than its usual form), fcc Rh and fcc Au.", "Our list of phases has no other structure of this formula, so none was compared."], "caution": "Some of these results are doubtful; see the notes after them.", "structure": {"cell": {"a": 3.167, "c": 7.456}, "sites": [["Zr", "2g", 0, 0, 0.2333], ["Rh", "1c", 0.5, 0.5, 0], ["Au", "1d", 0.5, 0.5, 0.5]], "relaxed_in": "r²SCAN", "before_relaxation": {"source": "a calculated one from the Alexandria database", "space_group": "P4/mmm", "cell": {"a": 3.284, "c": 7.101}, "sites": [["Zr", "2g", 0, 0, 0.234], ["Rh", "1c", 0.5, 0.5, 0], ["Au", "1d", 0.5, 0.5, 0.5]]}}, "values": {"formation_energy_eV_per_atom": -0.639, "energy_above_hull_meV_per_atom": 98, "cohesive_energy_eV_per_atom": 5.7, "band_gap_eV": 0.0, "states_at_fermi_level_per_eV_per_atom": 0.78, "unenhanced_sommerfeld_coefficient_mJ_per_K2_per_mol_of_atoms": 1.84, "density_g_per_cm3": 10.71, "volume_Å3_per_atom": 18.69, "magnetic_order": "antiferromagnetic", "kind_of_order_is_decided_in_this_method": false, "net_moment_μB_per_formula_unit": 0.0, "formation_energy_with_spin_orbit_eV_per_atom": -0.655, "band_gap_with_spin_orbit_eV": 0.0, "states_at_fermi_level_with_spin_orbit_per_eV_per_atom": 0.81, "dimensions_of_bonding": 3, "is_polar": false, "nearest_neighbours_Å": {"Zr–Rh": 2.84, "Zr–Au": 2.99}, "neighbours": {"Zr": "4 Rh at 2.84 Å, 4 Au at 2.99 Å and 5 Zr (4 at 3.17 and 1 at 3.48 Å)", "Rh": "8 Zr at 2.84 Å and 4 Rh at 3.17 Å [distorted cuboctahedron]", "Au": "8 Zr at 2.99 Å and 4 Au at 3.17 Å [cuboctahedron]"}, "shortest_distances_of_other_pairs_Å": {"Rh–Au": 3.73}, "lowest_mixture_of_other_formulas": [{"formula": "Zr4Rh3Au", "space_group": "Imm2", "share_of_atoms": 0.667, "formation_energy_eV_per_atom": -0.806, "structure_is_by_analogy": true}, {"formula": "ZrAu", "space_group": "P4/nmm", "share_of_atoms": 0.333, "formation_energy_eV_per_atom": -0.599, "structure_is_by_analogy": true}], "energy_above_that_mixture_meV_per_atom": 98}, "notes_on_the_results": {"notes": ["DFT reaches this structure both by itself and after a learned potential has taken the relaxation's first steps. No distortion of lower symmetry was looked for, except any that an order of spins or orbitals brings, so the crystal may be unstable against one.", "The magnetic order is undecided, since the lowest states are too close to rank with confidence. Only some starts reach its moments, and DFT often gives such a metal moments that the real one lacks, so this one's may not be real."]}, "run_times": {"relaxation_and_ground_state": ["The learned potential PET-MAD, first guess at the structure, which DFT may not use (4 atoms): 17 s on 4 vCPUs (Intel Xeon).", "Our DFT code, r²SCAN single point, 19 runs: from 4 s (4 atoms, 432 k-points, light settings) to 37 s (8 atoms, 216 k-points, spin-polarised, light settings) on 4 vCPUs (Intel Xeon), summing to 4.7 min.", "Our DFT code, r²SCAN relaxation, 3 runs (4 atoms): from 12 s (192 k-points, 4 steps) to 24 s (486 k-points, spin-polarised, 5 steps) on 4 vCPUs (Intel Xeon), summing to 50 s.", "Our DFT code, r²SCAN relaxation, 4 runs (4 atoms, 2,700 k-points): from 10 s (7 steps) to 46 s (spin-polarised, 10 steps) on 16 vCPUs, summing to 1.8 min.", "Our DFT code, r²SCAN single point with band energies (4 atoms, 2,700 k-points, bands at 270 k-points, spin-polarised): 17 s on 16 vCPUs (Intel Xeon).", "Our DFT code, r²SCAN single point with density of states (4 atoms, 2,000 k-points, spin-polarised): 32 s on 4 vCPUs (Intel Xeon).", "Our DFT code, r²SCAN+SOC single point with density of states (4 atoms, 2,000 k-points): 35 s on 16 vCPUs (Intel Xeon).", "Together these used 67 vCPU-minutes."]}}